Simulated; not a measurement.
{"subject": "A step of wet etching: the Si–C bond of SiF₃–CH₂SiH₃, attacked in water by F⁻, with 3 further water molecules", "context": "The cluster is a free molecule that stands for one site of SiC or SiCO, with no lattice to hold it. The etchant is met in ammonium fluoride and buffered HF. Clusters and etchants are crossed systematically, so this needn't be a workable etch, and one step's rate isn't a film's etch rate.", "cluster_smiles": "F[Si:1](F)(F)[CH2:2][SiH3]", "etchant_smiles": "[F-:3]", "numbered_atoms": "1 is the centre, 2 leaves it, and 3 or an atom like it attacks. Protons on N, O, S and halogens are free to move, so the names are of the starting forms.", "total_charge": -1, "method": {"search": "A learned potential (OrbMol-v2), with a correction for the solvent that we fitted to DFT, searched at random for the complexes, intermediates and saddles, with protons passing directly or by way of the other molecules. It kept only paths on which the named etchant breaks the named bond, though a water may bind the centre too, and which leave the cluster's other bonds whole. So an attack by another of the molecules, on another bond or on a capping group may be faster. Most of that search ran on a quicker network that we taught to copy the potential, which then refined the lowest. All structures are closed shells, so no path by way of radicals, or of the solid's own electrons and holes, was searched.", "structures_and_vibrations": "B3LYP-D4 in PySCF, in a C-PCM continuum of water with SMD's radii (but at least 2 Å for metals), then converged the lowest candidates, followed each saddle downhill to both its ends by relaxations in short steps, and gave the vibrations, by differences of its forces. Its basis is def2-SVP on H to F, and def2-TZVP on heavier atoms without the main groups' f functions, with diffuse functions on N, chalcogens and halogens. Every structure, vibration and energy here is from DFT or beyond. ", "energies": "Final energies are single points by PySCF, in the def2-TZVPD basis with density fitting, in SMD's continuum of water at 25 °C, with SMD18's radii for Br and I and at least 2 Å for each metal. Elements past Kr have def2's scalar-relativistic core potentials, and there is no other relativity, no spin–orbit coupling and no counterpoise correction. The second continuum is C-PCM, with 1.2 times the van der Waals radii (1.32 Å for H, and at least 2.4 Å for metals) and no surface tensions. The values in a vacuum are on the same structures. There most ions with two or more negative charges don't bind their last electrons, which only the basis holds in. CCSD(T) is a composite estimate of its basis limit in a vacuum, with ωB97M-V's solvation energy added: Hartree–Fock in quadruple zeta, MP2's correlation extrapolated from triple and quadruple zeta (both by PySCF), and Psi4's DLPNO-CCSD(T) less its local MP2 in triple zeta, with its normal cut-offs, but for a tight one on pairs and looser ones on triples. The bases are jun-cc-pV(n+d)Z for H, B to F and Al to Cl, cc-pwCVnZ for the d block, and aug-cc-pwCVnZ less its highest diffuse shell for the heavier p block, with core potentials from Cu on. The d block's outer cores and the heavier p block's d shells are correlated, and other cores are frozen. On 14 small reactions of ours, the local approximation was 0.014 eV (0.6% of their mean size) from canonical CCSD(T) on average, and at most 0.04 eV (3%), and bound every complex a little too weakly.", "charges_and_bond_orders": "Charges, Wiberg's bond orders (both in intrinsic atomic orbitals) and frontier levels are ωB97M-V's in SMD. Atoms are numbered by their lines in that point's own structure, and angles are in degrees.", "free_energies": "A free energy adds to each method's energy the zero-point and thermal terms of a rigid rotor and harmonic oscillator, with Grimme's free-rotor entropy for soft modes, at 1 mol/L. Each state is the lowest arrangement that was found for it, with no symmetry number or entropy of conformers, so values are for one bond. Changes of conformer and of hydrogen bonds, the moves of protons away from an intermediate's centre or within the reactants' and products' complexes, and a metal's uptake of water are all taken to be fast.", "barriers_and_rates": "The barrier is the largest rise in free energy along the path, from the separate reactants, their complex, or any intermediate that is reached before that rise's top. B3LYP-D4, with estimated thermal terms, judges which minima off the path are so reached. But where such a minimum seemed deep enough to raise the barrier, and its way in lay within about 30 kJ/mol of that top, ωB97M-V at 25 °C settles it for all methods. Every method's barrier is along the path that is lowest by ωB97M-V, which needn't be its own lowest. Rates are Eyring's, with no tunnelling or recrossing. The continuum is that of pure water at 25 °C at every temperature, which is a rough stand-in for a hot or concentrated bath, and its own entropy is counted in the energy. Bringing molecules together costs a gas's entropy here, so a barrier from the separate reactants probably grows too fast with temperature, by roughly 15 kJ/mol in 100 K, and these rates give no reliable activation energy."}, "known_errors": "These calculations missed their check against measurements, in every method. On 31 measured rates of molecules in water, ωB97M-V's barriers are 13 kJ/mol (17%) off on average, which is over a hundredfold in rate. It orders 49 of 53 clearly different pairs of molecules' rates rightly, but its differences are about as far off as the measured ones are large. Against 19 etch rates of Si, Ge and their compounds, each taken as one site's barrier, it's 27 kJ/mol (30%) off, and orders only 16 of 21 clear pairs rightly, so it doesn't predict selectivities. Its 22 activation energies are 30 kJ/mol (51%) too low on average. No molecule tested an oxidation, fluoride's attack on Si, or any bond of Si or Ge but Si–O, and nothing tested HfO₂, ZrO₂, a low-k film or any III–V compound but AlN. In our own tests, three new searches in place of the one, with an earlier and less thorough way of following them up, moved 102 barriers by 4 kJ/mol (6%) on average, 13 of them by over 10, and by at most 26. Converging and vibrating the structures again in a triple-zeta basis on every atom moved 21 smaller cases' barriers by 1.2 kJ/mol (1.4%) on average, and by at most 4. The forces leave out the grid's response. Adding it, on a finer grid, moved 34 structures' free energies by 0.3 kJ/mol on average (0.4% of a typical barrier), and by at most 3.", "separate_reactants": {"about": "The zero of every level is the cluster alone at 1 mol/L, and the etchant together with its waters at 1 mol/L, each in the continuum.", "cluster": {"centre": "Si2", "centre's_charge": 2.04, "centre's_neighbours": [{"atoms": "Si2–C5", "group": "CH₂(Si), which leaves", "length_ang": 1.812, "bond_order": 0.83, "charge": -1.17}, {"atoms": "Si2–F1", "group": "F", "length_ang": 1.598, "bond_order": 0.65, "charge": -0.57, "hydrogen_bonds_accepted": 0, "angle_from_the_leaving_atom": 113}, {"atoms": "Si2–F3", "group": "F", "length_ang": 1.598, "bond_order": 0.65, "charge": -0.57, "hydrogen_bonds_accepted": 0, "angle_from_the_leaving_atom": 113}, {"atoms": "Si2–F4", "group": "F", "length_ang": 1.598, "bond_order": 0.66, "charge": -0.57, "hydrogen_bonds_accepted": 0, "angle_from_the_leaving_atom": 114}], "highest_filled_eV": -11.621, "lowest_empty_eV": 0.844}, "etchant_with_its_waters": {"molecules": "F⁻ + 3 H₂O", "highest_filled_eV": -11.043, "imaginary_modes_counted_as_real_per_cm": ["44i"]}}, "mechanism": "associative: the centre takes a new group, and the bond breaks afterwards", "lowest_path_found": [{"point": "the reactants' complex", "molecules": "Si₂CH₅F₃ + F⁻ + 3 H₂O", "free_energy_at_25_C_kJ_per_mol": {"ωB97M-V": 34.0, "PBE0-D3(BJ)": 33.4, "r²SCAN-D4": 31.4, "LC-ωPBE-D3(BJ)": 36.3, "CCSD(T)": 35.5, "ωB97M-V in C-PCM": 39.1}, "energy_without_thermal_terms_by_ωB97M-V_kJ_per_mol": -21.2, "centre": "Si2", "centre's_charge": 2.03, "centre's_neighbours": [{"atoms": "Si2–C5", "group": "CH₂(Si), which leaves", "length_ang": 1.806, "bond_order": 0.84, "charge": -1.17}, {"atoms": "Si2–F1", "group": "F", "length_ang": 1.598, "bond_order": 0.66, "charge": -0.57, "hydrogen_bonds_accepted": 0, "angle_from_the_leaving_atom": 114}, {"atoms": "Si2–F3", "group": "F", "length_ang": 1.601, "bond_order": 0.65, "charge": -0.56, "hydrogen_bonds_accepted": 0, "angle_from_the_leaving_atom": 114}, {"atoms": "Si2–F4", "group": "F", "length_ang": 1.602, "bond_order": 0.65, "charge": -0.57, "hydrogen_bonds_accepted": 0, "angle_from_the_leaving_atom": 113}], "imaginary_modes_counted_as_real_per_cm": ["12i"]}, {"point": "held point 1", "what": "No lower saddle was found for this part, in which Si2–F7 forms. In its place this is the structure relaxed with Si2–F7 held apart, from which DFT falls to the bonded side when it's let go.", "force_left_on_that_bond_eV_per_ang": 0.04, "free_energy_at_25_C_kJ_per_mol": {"ωB97M-V": 30.7, "PBE0-D3(BJ)": 33.1, "r²SCAN-D4": 27.8, "LC-ωPBE-D3(BJ)": 33.3, "CCSD(T)": 33.5, "ωB97M-V in C-PCM": 37.9}, "energy_without_thermal_terms_by_ωB97M-V_kJ_per_mol": -24.8, "note": "By ωB97M-V, with the thermal terms, it lies under a neighbouring minimum, and so is no barrier from that side.", "centre": "Si2", "centre's_charge": 2.02, "centre's_neighbours": [{"atoms": "Si2–C5", "group": "CH₂(Si), which leaves", "length_ang": 1.812, "bond_order": 0.83, "charge": -1.16}, {"atoms": "Si2–F1", "group": "F", "length_ang": 1.604, "bond_order": 0.64, "charge": -0.58, "hydrogen_bonds_accepted": 0, "angle_from_the_leaving_atom": 111}, {"atoms": "Si2–F3", "group": "F", "length_ang": 1.596, "bond_order": 0.66, "charge": -0.57, "hydrogen_bonds_accepted": 0, "angle_from_the_leaving_atom": 115}, {"atoms": "Si2–F4", "group": "F", "length_ang": 1.597, "bond_order": 0.65, "charge": -0.57, "hydrogen_bonds_accepted": 0, "angle_from_the_leaving_atom": 114}, {"atoms": "Si2–F7", "group": "F", "length_ang": 3.279, "bond_order": 0, "charge": -0.69, "hydrogen_bonds_accepted": 3, "angle_from_the_leaving_atom": 75}]}, {"point": "intermediate 1", "what": "an adduct", "molecules": "Si₂CH₅F₄⁻ + 3 H₂O", "free_energy_at_25_C_kJ_per_mol": {"ωB97M-V": -12.1, "PBE0-D3(BJ)": -3.3, "r²SCAN-D4": -12.0, "LC-ωPBE-D3(BJ)": -3.8, "CCSD(T)": -8.8, "ωB97M-V in C-PCM": -16.3}, "energy_without_thermal_terms_by_ωB97M-V_kJ_per_mol": -80.5, "centre": "Si2", "centre's_charge": 1.94, "centre's_neighbours": [{"atoms": "Si2–C5", "group": "CH₂(Si), which leaves", "length_ang": 1.858, "bond_order": 0.77, "charge": -1.13}, {"atoms": "Si2–F1", "group": "F", "length_ang": 1.643, "bond_order": 0.6, "charge": -0.6, "hydrogen_bonds_accepted": 0, "angle_from_the_leaving_atom": 122}, {"atoms": "Si2–F3", "group": "F", "length_ang": 1.647, "bond_order": 0.59, "charge": -0.6, "hydrogen_bonds_accepted": 0, "angle_from_the_leaving_atom": 120}, {"atoms": "Si2–F4", "group": "F", "length_ang": 1.726, "bond_order": 0.49, "charge": -0.63, "hydrogen_bonds_accepted": 1, "angle_from_the_leaving_atom": 94}, {"atoms": "Si2–F7", "group": "F", "length_ang": 1.736, "bond_order": 0.47, "charge": -0.63, "hydrogen_bonds_accepted": 1, "angle_from_the_leaving_atom": 93}]}, {"point": "saddle 1", "what": "Between the two ends of its descents, Si2–O9 forms.", "unstable_mode_per_cm": "46i", "that_mode_mostly_changes": ["Si2–O9"], "free_energy_at_25_C_kJ_per_mol": {"ωB97M-V": 10.1, "PBE0-D3(BJ)": 23.6, "r²SCAN-D4": 11.3, "LC-ωPBE-D3(BJ)": 21.6, "CCSD(T)": 17.7, "ωB97M-V in C-PCM": 4.5}, "energy_without_thermal_terms_by_ωB97M-V_kJ_per_mol": -62.1, "centre": "Si2", "centre's_charge": 1.93, "centre's_neighbours": [{"atoms": "Si2–C5", "group": "CH₂(Si), which leaves", "length_ang": 1.872, "bond_order": 0.72, "charge": -1.14}, {"atoms": "Si2–F1", "group": "F", "length_ang": 1.716, "bond_order": 0.5, "charge": -0.61, "hydrogen_bonds_accepted": 1, "angle_from_the_leaving_atom": 99}, {"atoms": "Si2–F3", "group": "F", "length_ang": 1.678, "bond_order": 0.55, "charge": -0.63, "hydrogen_bonds_accepted": 0, "angle_from_the_leaving_atom": 104}, {"atoms": "Si2–F4", "group": "F", "length_ang": 1.687, "bond_order": 0.54, "charge": -0.64, "hydrogen_bonds_accepted": 0, "angle_from_the_leaving_atom": 102}, {"atoms": "Si2–F7", "group": "F", "length_ang": 1.683, "bond_order": 0.54, "charge": -0.63, "hydrogen_bonds_accepted": 0, "angle_from_the_leaving_atom": 104}, {"atoms": "Si2–O9", "group": "OH₂", "length_ang": 2.681, "bond_order": 0.11, "charge": -0.78, "hydrogen_bonds_accepted": 0, "angle_from_the_leaving_atom": 179}]}, {"point": "intermediate 2", "what": "an adduct", "molecules": "Si₂CH₇OF₄⁻ + 2 H₂O", "free_energy_at_25_C_kJ_per_mol": {"ωB97M-V": 8.7, "PBE0-D3(BJ)": 23.3, "r²SCAN-D4": 8.9, "LC-ωPBE-D3(BJ)": 19.7, "CCSD(T)": 19.6, "ωB97M-V in C-PCM": 3.2}, "energy_without_thermal_terms_by_ωB97M-V_kJ_per_mol": -71.9, "centre": "Si2", "centre's_charge": 1.9, "centre's_neighbours": [{"atoms": "Si2–C5", "group": "CH₂(Si), which leaves", "length_ang": 1.905, "bond_order": 0.69, "charge": -1.11}, {"atoms": "Si2–F1", "group": "F", "length_ang": 1.706, "bond_order": 0.5, "charge": -0.65, "hydrogen_bonds_accepted": 0, "angle_from_the_leaving_atom": 98}, {"atoms": "Si2–F3", "group": "F", "length_ang": 1.704, "bond_order": 0.51, "charge": -0.65, "hydrogen_bonds_accepted": 0, "angle_from_the_leaving_atom": 96}, {"atoms": "Si2–F4", "group": "F", "length_ang": 1.701, "bond_order": 0.5, "charge": -0.65, "hydrogen_bonds_accepted": 0, "angle_from_the_leaving_atom": 97}, {"atoms": "Si2–F7", "group": "F", "length_ang": 1.747, "bond_order": 0.46, "charge": -0.61, "hydrogen_bonds_accepted": 1, "angle_from_the_leaving_atom": 96}, {"atoms": "Si2–O9", "group": "OH₂", "length_ang": 2.038, "bond_order": 0.33, "charge": -0.69, "hydrogen_bonds_accepted": 0, "angle_from_the_leaving_atom": 180}]}, {"point": "saddle 2", "what": "Between the two ends of its descents, Si2–C5 breaks and H18 moves from O9 to C5.", "unstable_mode_per_cm": "1474i", "that_mode_mostly_changes": ["C5–H18", "O9–H18"], "free_energy_at_25_C_kJ_per_mol": {"ωB97M-V": 110.7, "PBE0-D3(BJ)": 112.6, "r²SCAN-D4": 95.3, "LC-ωPBE-D3(BJ)": 117.8, "CCSD(T)": 122.2, "ωB97M-V in C-PCM": 103.7}, "energy_without_thermal_terms_by_ωB97M-V_kJ_per_mol": 43.6, "centre": "Si2", "centre's_charge": 1.98, "centre's_neighbours": [{"atoms": "Si2–C5", "group": "CH₂(Si), which leaves", "length_ang": 2.185, "bond_order": 0.34, "charge": -1.11}, {"atoms": "Si2–F1", "group": "F", "length_ang": 1.685, "bond_order": 0.52, "charge": -0.65, "hydrogen_bonds_accepted": 0, "angle_from_the_leaving_atom": 89}, {"atoms": "Si2–F3", "group": "F", "length_ang": 1.69, "bond_order": 0.52, "charge": -0.65, "hydrogen_bonds_accepted": 0, "angle_from_the_leaving_atom": 89}, {"atoms": "Si2–F4", "group": "F", "length_ang": 1.691, "bond_order": 0.52, "charge": -0.6, "hydrogen_bonds_accepted": 1, "angle_from_the_leaving_atom": 173}, {"atoms": "Si2–F7", "group": "F", "length_ang": 1.672, "bond_order": 0.55, "charge": -0.63, "hydrogen_bonds_accepted": 0, "angle_from_the_leaving_atom": 91}, {"atoms": "Si2–O9", "group": "OH₂", "length_ang": 1.84, "bond_order": 0.44, "charge": -0.82, "hydrogen_bonds_accepted": 0, "angle_from_the_leaving_atom": 79}], "other_changing_bonds": [{"atoms": "C5–H18", "length_ang": 1.447, "bond_order": 0.35}, {"atoms": "O9–H18", "length_ang": 1.198, "bond_order": 0.42}]}, {"point": "the products' complex", "molecules": "SiHOF₄⁻ + SiCH₆ + 2 H₂O", "free_energy_at_25_C_kJ_per_mol": {"ωB97M-V": -100.5, "PBE0-D3(BJ)": -87.6, "r²SCAN-D4": -103.2, "LC-ωPBE-D3(BJ)": -89.6, "CCSD(T)": -98.8, "ωB97M-V in C-PCM": -106.3}, "energy_without_thermal_terms_by_ωB97M-V_kJ_per_mol": -169.8, "centre": "Si2", "centre's_charge": 2.04, "centre's_neighbours": [{"atoms": "Si2–C5", "group": "CH₃(Si), which leaves", "length_ang": 4.156, "bond_order": 0, "charge": -0.88}, {"atoms": "Si2–F1", "group": "F", "length_ang": 1.726, "bond_order": 0.48, "charge": -0.63, "hydrogen_bonds_accepted": 1}, {"atoms": "Si2–F3", "group": "F", "length_ang": 1.64, "bond_order": 0.58, "charge": -0.61, "hydrogen_bonds_accepted": 0}, {"atoms": "Si2–F4", "group": "F", "length_ang": 1.69, "bond_order": 0.52, "charge": -0.65, "hydrogen_bonds_accepted": 0}, {"atoms": "Si2–F7", "group": "F", "length_ang": 1.641, "bond_order": 0.59, "charge": -0.61, "hydrogen_bonds_accepted": 0}, {"atoms": "Si2–O8", "group": "OH", "length_ang": 1.644, "bond_order": 0.75, "charge": -0.94, "hydrogen_bonds_accepted": 0}]}], "barrier": {"at_25_C_kJ_per_mol": {"ωB97M-V": 122.8, "PBE0-D3(BJ)": 116.0, "r²SCAN-D4": 107.2, "LC-ωPBE-D3(BJ)": 121.6, "CCSD(T)": 131.0, "ωB97M-V in C-PCM": 120.0}, "range_over_the_methods_kJ_per_mol": 23.8, "that_range_as_percent_of_ωB97M-V's_barrier": 19, "by_ωB97M-V_it_runs": "from intermediate 1 to saddle 2", "its_parts_by_ωB97M-V_kJ_per_mol": {"energy_in_a_vacuum": 129.0, "the_continuum": -5.0, "zero_point_energy": -7.7, "thermal_enthalpy": -5.2, "minus_T_times_entropy": 11.6}, "the_same_rise_by_the_structures'_B3LYP-D4_kJ_per_mol": 137.2}, "rates": [{"celsius": 25, "barrier_by_ωB97M-V_kJ_per_mol": 122.8, "log10_of_the_rate_per_second_with_1_mol_per_L_of_etchant": {"ωB97M-V": -8.7, "PBE0-D3(BJ)": -7.5, "r²SCAN-D4": -6.0, "LC-ωPBE-D3(BJ)": -8.5, "CCSD(T)": -10.2, "ωB97M-V in C-PCM": -8.2}, "log10_of_the_dilute_rate_constant_from_the_separate_reactants_by_ωB97M-V_L_per_mol_s": -6.6}, {"celsius": 80, "barrier_by_ωB97M-V_kJ_per_mol": 124.4, "log10_of_the_rate_per_second_with_1_mol_per_L_of_etchant": {"ωB97M-V": -5.5, "PBE0-D3(BJ)": -5.5, "r²SCAN-D4": -3.2, "LC-ωPBE-D3(BJ)": -6.3, "CCSD(T)": -6.9, "ωB97M-V in C-PCM": -5.1}}], "another_path": {"mechanism": "associative: the centre takes a new group, and the bond breaks afterwards", "points": ["the reactants' complex", "held point 1", "intermediate 1", {"point": "saddle 3", "what": "Between the two ends of its descents, Si2–O8 forms, Si2–C5 breaks and H17 moves from O8 to C5.", "unstable_mode_per_cm": "1411i", "that_mode_mostly_changes": ["C5–H17", "O8–H17"], "free_energy_at_25_C_kJ_per_mol": {"ωB97M-V": 115.4, "PBE0-D3(BJ)": 117.7, "r²SCAN-D4": 101.3, "LC-ωPBE-D3(BJ)": 121.7, "CCSD(T)": 126.2, "ωB97M-V in C-PCM": 110.6}, "energy_without_thermal_terms_by_ωB97M-V_kJ_per_mol": 49.3, "centre": "Si2", "centre's_charge": 1.98, "centre's_neighbours": [{"atoms": "Si2–C5", "group": "CH₂(Si), which leaves", "length_ang": 2.139, "bond_order": 0.38, "charge": -1.11}, {"atoms": "Si2–F1", "group": "F", "length_ang": 1.686, "bond_order": 0.52, "charge": -0.64, "hydrogen_bonds_accepted": 0, "angle_from_the_leaving_atom": 89}, {"atoms": "Si2–F3", "group": "F", "length_ang": 1.679, "bond_order": 0.52, "charge": -0.64, "hydrogen_bonds_accepted": 0, "angle_from_the_leaving_atom": 89}, {"atoms": "Si2–F4", "group": "F", "length_ang": 1.684, "bond_order": 0.53, "charge": -0.6, "hydrogen_bonds_accepted": 1, "angle_from_the_leaving_atom": 172}, {"atoms": "Si2–F7", "group": "F", "length_ang": 1.664, "bond_order": 0.55, "charge": -0.62, "hydrogen_bonds_accepted": 0, "angle_from_the_leaving_atom": 92}, {"atoms": "Si2–O8", "group": "OH₂", "length_ang": 1.913, "bond_order": 0.37, "charge": -0.77, "hydrogen_bonds_accepted": 1, "angle_from_the_leaving_atom": 78}], "other_changing_bonds": [{"atoms": "C5–H17", "length_ang": 1.454, "bond_order": 0.34}, {"atoms": "O8–H17", "length_ang": 1.19, "bond_order": 0.42}]}, "the products' complex"], "barrier_at_25_C_kJ_per_mol": {"ωB97M-V": 127.6, "PBE0-D3(BJ)": 121.0, "r²SCAN-D4": 113.2, "LC-ωPBE-D3(BJ)": 125.5, "CCSD(T)": 135.0, "ωB97M-V in C-PCM": 126.9}}, "other_minima": [{"point": "intermediate 3", "what": "an adduct", "molecules": "Si₂CH₆OF₃⁻ + HF + 2 H₂O", "free_energy_at_25_C_kJ_per_mol": {"ωB97M-V": 10.2, "PBE0-D3(BJ)": 12.5, "r²SCAN-D4": 8.0, "LC-ωPBE-D3(BJ)": 13.2, "CCSD(T)": 16.3, "ωB97M-V in C-PCM": 0.2}, "energy_without_thermal_terms_by_ωB97M-V_kJ_per_mol": -61.1, "centre": "Si2", "centre's_charge": 1.92, "centre's_neighbours": [{"atoms": "Si2–C5", "group": "CH₂(Si), which leaves", "length_ang": 1.869, "bond_order": 0.74, "charge": -1.13}, {"atoms": "Si2–F1", "group": "F", "length_ang": 1.711, "bond_order": 0.49, "charge": -0.66, "hydrogen_bonds_accepted": 0, "angle_from_the_leaving_atom": 94}, {"atoms": "Si2–F3", "group": "F", "length_ang": 1.65, "bond_order": 0.6, "charge": -0.6, "hydrogen_bonds_accepted": 0, "angle_from_the_leaving_atom": 120}, {"atoms": "Si2–F4", "group": "F", "length_ang": 1.756, "bond_order": 0.45, "charge": -0.63, "hydrogen_bonds_accepted": 1, "angle_from_the_leaving_atom": 92}, {"atoms": "Si2–O9", "group": "OH", "length_ang": 1.687, "bond_order": 0.67, "charge": -0.84, "hydrogen_bonds_accepted": 1, "angle_from_the_leaving_atom": 121}]}], "net_reaction": {"about": "That bond's reaction with the neutral reagent, between separate molecules in the continuum with no explicit water, each at 1 mol/L but for water, which is pure. Against eight measured equilibria, ωB97M-V's net reactions are 28 kJ/mol (109%) too favourable for the four in which HF replaces a borate's OH, and 6 (47%) off on average for the rest. Against the NBS tables (Wagman et al., J. Phys. Chem. Ref. Data 11, Suppl. 2, 1982), ωB97M-V in SMD hydrates a lone HF 14 kJ/mol (43%) too weakly, and a water 4 kJ/mol (16%) too strongly, which by itself makes the side with HF too high.", "smiles": "F + F[Si](F)(F)C[SiH3] >> C[SiH3] + F[Si](F)(F)F", "free_energy_at_25_C_kJ_per_mol": {"ωB97M-V": -93.4, "PBE0-D3(BJ)": -87.0, "r²SCAN-D4": -101.4, "LC-ωPBE-D3(BJ)": -84.6, "CCSD(T)": -98.6, "ωB97M-V in C-PCM": -98.2}, "energy_without_thermal_terms_by_ωB97M-V_kJ_per_mol": -89.0}, "other_saddles_or_held_points": {"about": "These are the structures' own B3LYP-D4 energies, with no thermal terms, above the reactants' complex. None is on the paths above.", "list": [{"between": ["the reactants' complex", "intermediate 3"], "is_a_saddle": false, "energy_kJ_per_mol": 12.3, "changing_bonds_ang": ["Si–O 3.37"]}, {"between": ["the products' complex", "intermediate 3"], "is_a_saddle": true, "energy_kJ_per_mol": 109.6, "changing_bonds_ang": ["Si–C 2.02", "Si–F 3.00", "C–H 1.29", "F–H 1.29"]}]}, "starts_in_the_search": 8173, "series": ["Si–CH₂SiH₃, with OH or F on the centre, in which what changes is the number of F groups on the centre", "SiF₃ bound to a bridging C, in which what changes is the group that leaves", "SiF–CH₂SiH₃, with F or CH₂SiH₃ on the centre, in which what changes is the number of CH₂SiH₃ groups on the centre", "SiF₃ bound to SiH₃ through a bridge, in which what changes is the bridge", "SiF₃–CH₂SiH₃ with each etchant"], "structures_ang": {"the separate cluster": ["F 0.192 -0.428 2.384", "Si 0.651 -1.024 0.973", "F -0.305 -2.278 0.713", "F 2.100 -1.648 1.229", "C 0.609 0.200 -0.362", "Si -1.062 0.958 -0.806", "H 1.299 1.018 -0.084", "H 1.024 -0.279 -1.268", "H -1.998 -0.102 -1.254", "H -1.639 1.645 0.375", "H -0.871 1.939 -1.900"], "the reactants' complex": ["F 3.430 0.392 0.939", "Si 1.884 0.708 0.688", "F 1.852 2.217 0.155", "F 1.231 0.776 2.149", "C 1.060 -0.468 -0.407", "Si 0.922 -2.261 0.157", "F -1.889 0.922 -0.312", "O -1.834 0.387 2.225", "O -0.739 2.966 -1.415", "O -2.493 -1.229 -1.626", "H 0.036 -0.080 -0.565", "H 1.581 -0.444 -1.381", "H 2.268 -2.826 0.423", "H 0.266 -3.053 -0.910", "H 0.114 -2.343 1.398", "H -1.835 0.601 1.250", "H -0.904 0.448 2.487", "H 0.153 2.994 -1.040", "H -1.170 2.177 -0.981", "H -1.691 -1.486 -2.103", "H -2.241 -0.397 -1.134"], "held point 1": ["F 1.953 -1.258 -2.261", "Si 0.938 -0.930 -1.063", "F 1.085 -2.179 -0.080", "F -0.509 -1.046 -1.728", "C 1.288 0.685 -0.320", "Si 1.222 2.191 -1.452", "F -1.286 -0.584 1.321", "O -2.338 1.418 0.065", "O 0.672 -0.601 3.015", "O -2.164 -2.894 0.561", "H 2.295 0.636 0.132", "H 0.563 0.828 0.498", "H 2.300 2.113 -2.469", "H 1.406 3.418 -0.641", "H -0.086 2.258 -2.149", "H -2.086 1.318 -0.864", "H -1.918 0.640 0.529", "H 1.450 -0.309 2.519", "H -0.071 -0.587 2.348", "H -2.880 -3.119 1.172", "H -1.836 -2.001 0.868"], "intermediate 1": ["F 0.351 -0.828 1.573", "Si 0.668 -0.260 0.064", "F -0.608 0.277 -0.828", "F 0.350 -1.842 -0.549", "C 2.391 -0.193 -0.628", "Si 2.494 0.539 -2.349", "F 0.767 1.333 0.747", "O -1.620 1.964 1.942", "O -3.160 -0.319 1.612", "O -2.360 -2.485 0.016", "H 3.035 0.419 0.023", "H 2.817 -1.208 -0.681", "H 1.987 1.937 -2.367", "H 3.900 0.557 -2.831", "H 1.689 -0.252 -3.316", "H -2.019 2.716 1.478", "H -2.598 0.487 1.714", "H -0.748 1.834 1.512", "H -3.309 -0.630 2.518", "H -2.602 -1.709 0.570", "H -1.426 -2.336 -0.219"], "saddle 1": ["F -0.123 -1.306 -0.243", "Si -1.240 -0.003 -0.222", "F -2.451 -1.156 -0.093", "F -2.324 1.134 0.393", "C -1.234 0.431 -2.042", "Si 0.172 1.514 -2.614", "F 0.005 0.924 0.430", "O 1.437 -0.805 3.192", "O -1.225 -0.669 2.375", "O 2.429 -1.213 0.654", "H -2.180 0.935 -2.305", "H -1.198 -0.501 -2.632", "H 0.135 2.856 -1.972", "H 1.495 0.902 -2.319", "H 0.118 1.739 -4.087", "H 2.897 -0.450 0.283", "H 1.890 -0.903 2.319", "H -1.562 -1.575 2.425", "H -0.291 -0.732 2.686", "H 1.715 0.062 3.524", "H 1.536 -1.184 0.247"], "intermediate 2": ["F 0.409 -2.485 0.422", "Si -0.522 -1.101 0.068", "F -1.949 -1.995 0.322", "F -1.404 0.351 0.147", "C -0.519 -1.267 -1.830", "Si 0.762 -0.292 -2.756", "F 0.948 -0.161 0.175", "O 1.120 2.425 0.835", "O -0.528 -0.910 2.097", "O -0.291 1.581 3.026", "H -1.508 -0.963 -2.214", "H -0.398 -2.329 -2.107", "H 0.682 1.169 -2.478", "H 2.153 -0.733 -2.457", "H 0.601 -0.433 -4.236", "H -0.451 0.028 2.444", "H 0.627 2.977 0.209", "H 0.200 -1.410 2.498", "H 1.051 1.510 0.479", "H 0.175 2.027 2.275", "H -1.158 2.012 3.080"], "saddle 2": ["F 2.416 -0.024 0.918", "Si 1.200 0.662 -0.025", "F -0.084 1.296 -0.922", "F 2.030 0.276 -1.448", "C 0.008 0.939 1.785", "Si -1.295 0.129 2.862", "F 1.875 2.182 0.148", "O 0.616 -0.637 -3.627", "O 0.317 -0.949 0.072", "O -1.404 -1.492 -1.965", "H 0.835 1.143 2.483", "H -0.459 1.893 1.493", "H -1.674 1.007 4.002", "H -0.807 -1.158 3.426", "H -2.530 -0.160 2.084", "H -2.149 -0.877 -2.047", "H 1.192 -0.304 -2.907", "H -0.058 -0.260 0.978", "H -0.386 -1.094 -0.617", "H 1.117 -1.360 -4.034", "H -0.761 -1.211 -2.660"], "the products' complex": ["F 2.161 0.810 0.123", "Si 2.279 -0.778 -0.542", "F 2.014 -1.373 0.964", "F 2.490 -2.353 -1.117", "C -1.368 -0.388 1.412", "Si -1.935 -1.634 0.141", "F 3.838 -0.441 -0.925", "O 1.055 -0.520 -1.609", "O -0.507 1.748 -1.682", "O 0.381 2.775 0.731", "H -2.134 0.392 1.555", "H -1.189 -0.880 2.382", "H -0.924 -2.703 -0.065", "H -2.201 -0.986 -1.171", "H -3.198 -2.289 0.580", "H 1.045 2.057 0.671", "H 0.567 0.337 -1.580", "H -0.435 0.099 1.094", "H -1.414 1.412 -1.613", "H -0.192 2.522 1.470", "H -0.334 2.195 -0.820"], "saddle 3": ["F 2.470 -0.406 -0.128", "Si 1.232 0.696 0.186", "F -0.116 1.666 0.432", "F 1.643 1.570 -1.194", "C 0.541 -0.589 1.749", "Si -0.552 -2.078 2.109", "F 2.173 1.582 1.235", "O 0.054 -0.469 -0.771", "O -2.167 0.685 -1.983", "O -0.380 2.718 -2.796", "H 1.524 -0.916 2.124", "H 0.136 0.180 2.426", "H -0.121 -3.261 1.317", "H -0.482 -2.437 3.549", "H -1.972 -1.795 1.770", "H -1.428 0.203 -1.547", "H 0.099 -0.779 0.378", "H -1.083 2.062 -2.595", "H -2.459 0.100 -2.699", "H 0.515 -1.139 -1.304", "H 0.371 2.406 -2.256"], "intermediate 3": ["F -1.925 1.698 -1.233", "Si -0.616 1.492 -0.151", "F -0.887 3.013 0.428", "F 0.616 1.332 1.091", "C 0.628 1.220 -1.518", "Si 0.793 -0.570 -2.033", "F -3.466 -0.920 -0.231", "O -0.491 -1.349 2.547", "O -1.456 0.205 0.545", "O 2.132 -0.731 1.924", "H 0.333 1.786 -2.417", "H 1.628 1.566 -1.210", "H -0.504 -1.115 -2.515", "H 1.249 -1.420 -0.901", "H 1.783 -0.723 -3.134", "H 1.702 0.064 1.540", "H -0.732 -2.266 2.347", "H -2.640 -0.432 0.068", "H -1.054 -0.304 1.297", "H 0.484 -1.299 2.401", "H 2.422 -1.247 1.156"]}, "run_times": ["search by a learned potential (OrbMol-v2) plus a model of solvation, 3 runs (10 to 21 atoms): 21 to 891 s each on 16 vCPUs (AMD EPYC, Intel Xeon).", "convergence of saddles, with the descents to their ends, by B3LYP-D4 in C-PCM water, in PySCF, 6 runs (21 atoms): 295 to 629 s each on 8 vCPUs (AMD EPYC, Intel Xeon).", "relaxation of the lowest candidates by B3LYP-D4 in C-PCM water, in PySCF, 5 runs (21 atoms): 261 to 567 s each on 8 vCPUs (AMD EPYC, Intel Xeon).", "vibrations by B3LYP-D4 in C-PCM water, in PySCF, 9 runs (21 atoms): 380 to 594 s each on 16 vCPUs (AMD EPYC, Intel Xeon).", "relaxation of the lowest candidates by B3LYP-D4 in C-PCM water, in PySCF, 5 runs (2 to 11 atoms): 12 to 149 s each on 4 vCPUs (AMD EPYC, Intel Xeon).", "vibrations by B3LYP-D4 in C-PCM water, in PySCF, 5 runs (2 to 11 atoms): 7 to 190 s each on 4 vCPUs (AMD EPYC, Intel Xeon).", "search by a learned potential (OrbMol-v2) plus a model of solvation, 3 runs (2 to 8 atoms): 11 to 22 s each on 4 vCPUs (AMD EPYC, Intel Xeon).", "def2-TZVPD single points in PySCF, in four functionals in SMD water, and in ωB97M-V also in C-PCM and a vacuum, 14 runs (2 to 21 atoms): 11 to 436 s each on 4 vCPUs (AMD EPYC, Intel Xeon)."]}